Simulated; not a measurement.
{"formula": "Ca6HfS8", "space_group": "Fm-3m", "property": "lattice thermal conductivity", "of": {"temperature_K": 300}, "method": {"name": "the phonons' Boltzmann equation with three-phonon, four-phonon and isotope scattering, and wave-like tunnelling between branches, on forces from r²SCAN", "program": "The DFT code, phono3py 4.13 and FourPhonon 1.3, with our own scripts for the force constants", "known_error": "In our test of r²SCAN near 300 K on 44 crystals that are bonded in three dimensions, it lay typically 13% above single crystals' measured values and 50% above polycrystals', and one in ten was off by a factor of 2."}, "notes": ["The crystal is taken as perfectly ordered, and any mixing of its elements on one kind of site, as in a solid solution, would usually lower the conductivity, and greatly if their masses differ widely.", "The conductivity is a mean over directions, for the perfect lattice as it is at 0 K, whether or not that survives to this temperature.", "The force constants were fitted to the forces in 42 randomly displaced supercells, with Born charges found by perturbation theory with r²SCAN.", "The strongest bonds set the cubic forces' share, which says little of a loosely held atom.", "The carriers' medians are weighted by the heat that each mode carries, and that of the free path needn't be the product of the other two. These medians follow whichever modes still carry the heat, so more scattering can raise them.", "Branches are counted from the lowest at each wavevector.", "The phonons' mesh has 729 wavevectors, and a listed mode's share of the heat is that of all its equivalent wavevectors together. The modes nearest Γ also stand for the longer waves that the mesh misses, so their shares, and those of the lowest frequencies, depend on the mesh.", "Tunnelling between branches is in the conductivity, and is left out of the shares of the heat and of the medians.", "An element's sites are numbered in the order in which the structure lists them.", "Wavevectors q are in the reciprocal axes of the conventional cell.", "The values leave out spin–orbit coupling.", "The remaining notes are on the crystal's structure and ground state.", "The gap in r²SCAN is typically 20 to 30% too narrow, by our tests."], "structure": {"cell": {"a": 11.3}, "sites": [["Ca", "24d", 0, 0.25, 0.25], ["Hf", "4a", 0, 0, 0], ["S", "8c", 0.25, 0.25, 0.25], ["S", "24e", 0.2283, 0, 0]], "relaxed_in": "r²SCAN", "starting_structure": "a calculated one, made by putting other elements into a structure from the Materials Project or the Crystallography Open Database and relaxing it with the learned potential PET-OMat"}, "values": {"conductivity_W_per_m_K": 5.5, "isotopically_pure_conductivity_W_per_m_K": 5.5, "conductivity_in_100_nm_grains_W_per_m_K": 3.6, "frequency_below_which_heat_is_carried_in_100_nm_grains_cm-1": {"50%": 103, "90%": 210}, "percent_of_heat_by_the_lowest_three_branches_in_100_nm_grains": 43, "lattice_thermal_diffusivity_mm2_per_s": 3.5, "isochoric_heat_capacity_MJ_per_m3_K": 1.58, "heat_carriers": {"median_free_path_nm": 26, "median_speed_km_per_s": 2.7, "median_lifetime_ps": 11, "percent_of_heat_capacity_that_carries_half_the_heat": 1.3}, "frequency_below_which_heat_is_carried_cm-1": {"50%": 60, "90%": 181}, "percent_of_heat_by_frequency_cm-1": {"0 to 25": 13, "25 to 50": 28, "50 to 75": 18, "75 to 100": 7, "100 to 125": 8, "125 to 150": 10, "150 to 175": 5, "175 to 200": 4, "200 to 225": 3, "over 225": 4}, "percent_of_heat_by_branch": {"1": 25, "2": 16, "3": 19, "4": 3, "5": 5, "6": 2, "7 to 45": 30}, "modes_that_carry_the_most_heat": [{"branch": 3, "at": "q = (1/9, 1/9, 1/9)", "equivalent_wavevectors": 8, "frequency_cm-1": 31, "speed_km_per_s": 5.4, "lifetime_ps": 74, "percent_of_heat": 9.6}, {"branch": 1, "at": "q = (2/9, 2/9, 0)", "equivalent_wavevectors": 12, "frequency_cm-1": 29, "speed_km_per_s": 3.1, "lifetime_ps": 110, "percent_of_heat": 5.3}, {"branch": 1, "at": "q = (2/9, 0, 0)", "equivalent_wavevectors": 6, "frequency_cm-1": 21, "speed_km_per_s": 3.1, "lifetime_ps": 170, "percent_of_heat": 5.2}, {"branch": 2, "at": "q = (2/9, 0, 0)", "equivalent_wavevectors": 6, "frequency_cm-1": 21, "speed_km_per_s": 3.1, "lifetime_ps": 170, "percent_of_heat": 5.2}, {"branch": 1, "at": "q = (4/9, 2/9, 0)", "equivalent_wavevectors": 24, "frequency_cm-1": 45, "speed_km_per_s": 2.8, "lifetime_ps": 36, "percent_of_heat": 2.5}, {"branch": 1, "at": "q = (1/3, 1/9, 1/9)", "equivalent_wavevectors": 24, "frequency_cm-1": 35, "speed_km_per_s": 3.0, "lifetime_ps": 25, "percent_of_heat": 2.2}, {"branch": 3, "at": "q = (2/9, 2/9, 0)", "equivalent_wavevectors": 12, "frequency_cm-1": 51, "speed_km_per_s": 4.8, "lifetime_ps": 16, "percent_of_heat": 1.9}, {"branch": 2, "at": "q = (1/3, 1/9, 1/9)", "equivalent_wavevectors": 24, "frequency_cm-1": 37, "speed_km_per_s": 3.2, "lifetime_ps": 18, "percent_of_heat": 1.8}], "heat_capacity_weighted_anharmonic_linewidth_percent_of_frequency": 0.96, "cubic_forces_at_classical_thermal_displacements_percent_of_harmonic": 18, "four_phonon_percent_of_heat_carrying_phonons_scattering": 6, "tunnelling_percent_of_conductivity": 6}, "ground_state": {"method": "r²SCAN", "program": "dft", "energy_above_hull_meV_per_atom": 0, "magnetic_order": "none"}, "notes_on_the_results": {"notes": ["The conductivity would be 7% higher without four-phonon scattering, and unchanged in the relaxation-time approximation.", "Our own correction for the longest sound waves, which phono3py's mesh samples poorly, gives 11% of the conductivity.", "The grains' walls are taken to scatter every phonon. The conductivity in grains includes 0.35 W/(m K) of tunnelling, which was calculated again with the walls' scattering added to the modes' widths.", "Tunnelling isn't calculated again for the mean values without four-phonon scattering and with one isotope of each element, but is held at 0.35 W/(m K).", "By the fitted force constants, the lowest optical mode at Γ is 95 cm⁻¹, with 56% of its kinetic energy on Hf, 30% on Ca and 14% on S; and the lowest mode of the waves that double the cell, at L, is 64 cm⁻¹, moving the atoms mostly across the wavevector, with 65% of its kinetic energy on Hf, 23% on S (21% on S2) and 12% on Ca. A mode can be low because its atoms are heavy, so these shares needn't show which atom is held most loosely.", "A separate calculation of its harmonic spectrum, by frozen waves, found no imaginary mode at its own wavevectors."]}, "run_times": {"this_property": ["Drawing of randomly displaced supercells: 1 s on 4 vCPUs (AMD EPYC).", "r²SCAN single point, 6 runs (45 atoms, 4 k-points): 17 to 20 s each on 4 vCPUs (AMD EPYC), summing to 1.8 min.", "r²SCAN single point, 40 runs: from 8 s (45 atoms, 2×2×2 k-mesh) to 36 s (75 atoms, 12 k-points) on 16 vCPUs (AMD EPYC), summing to 11 min.", "r²SCAN DFPT permittivity and Born charges with their ground state (15 atoms, 4×4×4 k-mesh, further k-points of its own for the field's response): 13 s on 16 vCPUs (AMD EPYC).", "phono3py and FourPhonon, phonon Boltzmann transport with three-phonon scattering and randomly sampled four-phonon processes, after a fit of force constants to given forces (15 atoms, 729 three-phonon q-points): 1.7 min on 16 vCPUs (AMD EPYC).", "Together these used 3.5 vCPU-hours."]}}